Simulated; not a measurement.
{"material": "amorphous SiO₂/largely crystalline HfO₂ with an oxide layer of 50% Rb and 50% Zr", "family": "dipole layers between amorphous silica and largely crystalline hafnia", "design": {"dopant": "Rb", "codopant": "Zr", "share": 50}, "added_cations_1e14_per_cm2": {"Rb": 3.63, "Zr": 3.63}, "method": "Learned potentials made this structure. NEP89 quenched the two films, and PET-MAD relaxed them, and then, with every mass set to 25 u, melted the middle of the stack at 5000 K, held it at 3200 K for 4.5 ps, cooled it to 1400 K in 9 ps and then to 100 K, and relaxed it. r²SCAN at 500 eV (PAW, Γ point, dipole correction) then relaxed it for up to 12 steps, towards 0.12 eV/Å. Atoms tagged 0 stayed where the potentials put them, and those tagged 2 moved as one body. The undoped stacks' and crystalline oxides' values were calculated beforehand in the DFT code, with the same PAW files. A threshold shift is the vacuum step of a blank, which is the same stack with a layer of HfO₂, less this stack's.", "check_against_measurements": "This method missed its check: for six elements, differences between mean shifts were 0.32 V off, where 0.25 was allowed and predicting no change gives 0.44. That supports a large change's direction, and not its size. The other quantities are unchecked. No measured shift was compared for Rb. No measured shift was compared for Zr.", "limits": "There is no silicon channel, gate metal or fixed charge, and the layer was put at the interface by hand. The potentials have no explicit long-range electrostatics. PET-MAD's energies favour large dipoles more than r²SCAN's do, so it probably exaggerates differences between layers. The slab's free faces can set its gap. The melt's height is fixed by an assumed volume for each oxide, which the added thickness mostly repeats.", "note": "This is one small glass. Its step scatters from glass to glass by 0.6 to 1.2 V, depending on the layer, so only the mean of many is a prediction. A state's shares are as the DFT code divides it among the atoms, and another division would give other shares.", "zero_of_the_shifts": "The blank only adds HfO₂ to HfO₂, which should shift nothing, yet its vacuum step lies 0.26 ± 0.05 V from that of the stack with no layer, for an unknown cause. So the zero of these shifts is unsure by about that much, and those from the blank were mostly more negative than the measured ones.", "threshold_shift_of_all_cells_V": {"mean": -1.13, "standard_error": 0.084, "cells": 127, "mean_from_the_stack_with_no_layer": -0.869}, "r2SCAN": {"vacuum_step_hafnia_less_silica_eV": -0.683, "slab_gap_eV": 3.112, "highest_filled_state_shares": {"O": 0.93, "Si": 0.06, "Hf": 0.0, "Rb": 0.0, "Zr": 0.0}, "lowest_empty_state_shares": {"O": 0.32, "Si": 0.0, "Hf": 0.28, "Rb": 0.02, "Zr": 0.38}, "threshold_shift_V": -1.175, "largest_force_left_eV_per_angstrom": 0.104, "dopants": {"Rb": {"effective_coordination_number": 6.62, "oxygen_bond_angstrom": 2.96, "share_of_its_oxygens_on_Si": 0.71, "share_of_its_oxygens_on_Hf": 0.18}, "Zr": {"effective_coordination_number": 5.07, "oxygen_bond_angstrom": 2.071, "share_of_its_oxygens_on_Si": 0.22, "share_of_its_oxygens_on_Hf": 0.61}}, "Si_O_Si_bridges": 45, "oxygens_on_one_Si": 6, "O_O_bonds": 0}, "structure_from_the_learned_potentials": {"cell_angstrom": [10.5, 10.5, 29.0], "elements": "O O Si O Si O O O O O Si Si O O O O O O O Si O O Si O O O O O Si O O O O Si O Si O Si O O Si O O O Si O O O Si O Si Si Si Si Si O O O O O O O O O Si Si Si Si O Si O Si Hf O O O Hf Hf O O O O O O Hf Hf O O O O O O O O O O O O O O O Hf Hf O O Hf Hf O O Hf Hf O O O Hf O O Hf Hf Hf O Hf O O O O O Hf O O Hf Hf O Hf O O O O Hf Hf O O Hf Hf Rb O Zr O O O Rb Zr Rb O O O O O O Rb Zr Zr", "tags": "000100110111100000111011001101010000010101100100101111111100111110000000112212212121222121111221222222112111122221221122112121122211211112121112111111111111111111", "positions_angstrom": [[3.497, 2.172, 6.14], [4.709, 10.22, 8.467], [0.591, 2.062, 8.502], [7.468, 2.586, 9.208], [2.102, 1.363, 6.15], [1.678, 7.81, 5.042], [0.917, 2.243, 10.056], [4.623, 1.954, 16.548], [9.574, 1.588, 8.158], [8.678, 0.498, 10.36], [6.928, 4.038, 9.62], [9.521, 5.086, 11.161], [5.633, 3.906, 10.603], [1.025, 2.388, 5.484], [9.637, 4.157, 6.233], [4.038, 8.484, 5.694], [7.383, 0.137, 8.109], [5.687, 0.768, 6.3], [4.479, 8.612, 10.677], [5.007, 5.078, 11.583], [10.33, 5.819, 9.94], [10.448, 8.305, 8.775], [4.66, 1.02, 9.454], [8.034, 4.784, 10.538], [1.365, 6.654, 7.422], [8.922, 6.267, 7.853], [8.447, 7.537, 10.409], [2.333, 7.577, 9.655], [2.509, 8.99, 5.8], [6.688, 5.013, 18.049], [2.26, 10.498, 5.275], [3.41, 1.143, 10.509], [4.19, 7.248, 8.07], [8.236, 1.189, 8.977], [9.948, 6.637, 5.507], [6.011, 10.142, 7.441], [7.526, 5.428, 5.813], [3.952, 7.462, 9.698], [5.747, 3.474, 6.214], [5.733, 1.016, 10.723], [4.978, 2.168, 6.754], [9.698, 5.961, 12.46], [10.037, 3.625, 11.602], [4.911, 2.234, 8.397], [9.001, 5.64, 6.361], [4.486, 10.169, 12.682], [5.216, 6.1, 6.175], [1.629, 1.094, 7.698], [0.538, 2.367, 11.632], [0.963, 3.523, 7.862], [5.163, 8.759, 12.171], [9.481, 7.042, 9.214], [4.46, 1.008, 11.798], [3.187, 3.291, 13.158], [8.116, 8.159, 11.951], [4.506, 6.137, 10.44], [4.937, 7.739, 13.38], [1.844, 2.701, 12.489], [6.573, 4.87, 8.267], [2.074, 9.091, 7.352], [10.222, 1.153, 12.312], [3.597, 4.584, 12.257], [0.754, 10.023, 10.498], [4.394, 2.211, 12.863], [9.948, 10.372, 11.243], [6.244, 4.941, 6.66], [4.938, 7.596, 6.702], [1.471, 7.997, 8.348], [6.199, 8.6, 6.974], [1.042, 6.544, 5.823], [1.518, 5.007, 5.54], [0.704, 3.779, 6.259], [9.845, 9.005, 19.756], [1.388, 4.609, 17.198], [6.33, 6.544, 22.143], [9.83, 4.021, 21.953], [2.84, 3.264, 16.68], [8.08, 5.429, 22.435], [8.075, 9.308, 23.889], [8.116, 10.409, 20.301], [6.33, 4.02, 21.951], [8.141, 7.927, 19.79], [2.829, 6.543, 22.144], [8.073, 5.266, 20.295], [4.579, 5.43, 22.435], [1.078, 0.181, 22.421], [8.083, 6.869, 23.955], [1.083, 7.895, 19.965], [9.829, 1.3, 22.135], [5.849, 2.473, 18.83], [7.878, 7.401, 13.412], [6.355, 7.646, 18.156], [4.602, 7.938, 19.827], [4.577, 9.309, 23.893], [4.579, 6.868, 23.958], [10.28, 2.438, 18.814], [6.326, 9.272, 21.939], [4.578, 4.055, 23.904], [9.83, 6.546, 22.133], [4.577, 1.613, 23.95], [9.83, 9.275, 21.937], [6.33, 8.018, 23.525], [0.982, 6.27, 18.497], [9.962, 7.567, 18.082], [2.829, 9.27, 21.939], [4.727, 6.379, 18.17], [6.389, 4.085, 19.907], [1.087, 10.486, 20.215], [2.821, 10.097, 18.148], [1.078, 5.429, 22.434], [9.83, 8.017, 23.52], [1.08, 4.055, 23.906], [1.079, 1.612, 23.952], [0.832, 5.186, 20.168], [2.829, 8.018, 23.526], [2.828, 1.296, 22.133], [9.524, 4.987, 18.096], [1.17, 0.977, 18.427], [9.829, 2.762, 23.533], [6.329, 2.762, 23.531], [8.088, 2.489, 17.0], [9.669, 3.99, 19.933], [8.078, 4.055, 23.907], [4.978, 6.745, 16.114], [2.827, 4.019, 21.95], [0.31, 7.403, 15.04], [9.747, 10.435, 18.216], [4.577, 0.18, 22.419], [1.074, 6.868, 23.955], [6.329, 1.296, 22.137], [8.083, 1.23, 18.708], [4.51, 0.986, 18.423], [8.079, 1.613, 23.953], [2.852, 8.871, 19.811], [6.433, 10.475, 18.282], [4.831, 5.284, 20.089], [7.955, 6.68, 15.962], [1.078, 9.308, 23.892], [8.1, 6.625, 18.009], [8.079, 0.183, 22.42], [1.02, 1.972, 16.531], [6.377, 4.422, 15.109], [6.374, 9.001, 19.756], [2.829, 2.762, 23.529], [2.363, 4.644, 9.704], [4.279, 4.473, 17.341], [9.474, 6.284, 14.465], [4.547, 10.486, 20.225], [2.799, 7.086, 18.196], [8.057, 2.689, 20.065], [7.521, 2.874, 12.987], [10.075, 3.468, 16.722], [2.874, 8.262, 15.25], [9.275, 9.255, 12.26], [2.999, 3.56, 14.708], [6.049, 5.434, 12.702], [9.708, 4.318, 15.05], [2.818, 2.181, 18.54], [6.715, 8.945, 11.772], [9.494, 9.803, 15.232], [6.078, 3.457, 16.733], [6.164, 6.442, 14.577]]}, "structure_after_r2SCAN": {"cell_angstrom": [10.5, 10.5, 29.0], "elements": "O O Si O Si O O O O O Si Si O O O O O O O Si O O Si O O O O O Si O O O O Si O Si O Si O O Si O O O Si O O O Si O Si Si Si Si Si O O O O O O O O O Si Si Si Si O Si O Si Hf O O O Hf Hf O O O O O O Hf Hf O O O O O O O O O O O O O O O Hf Hf O O Hf Hf O O Hf Hf O O O Hf O O Hf Hf Hf O Hf O O O O O Hf O O Hf Hf O Hf O O O O Hf Hf O O Hf Hf Rb O Zr O O O Rb Zr Rb O O O O O O Rb Zr Zr", "tags": "000100110111100000111011001101010000010101100100101111111100111110000000112212212121222121111221222222112111122221221122112121122211211112121112111111111111111111", "positions_angstrom": [[3.497, 2.172, 6.14], [4.709, 10.22, 8.467], [0.591, 2.062, 8.502], [7.462, 2.583, 9.163], [2.102, 1.363, 6.15], [1.678, 7.81, 5.042], [0.933, 2.365, 10.033], [4.622, 2.018, 16.249], [9.574, 1.588, 8.158], [8.66, 0.547, 10.38], [6.963, 4.036, 9.598], [9.571, 5.105, 11.127], [5.658, 3.926, 10.558], [1.025, 2.388, 5.484], [9.637, 4.157, 6.233], [4.038, 8.484, 5.694], [7.383, 0.137, 8.109], [5.687, 0.768, 6.3], [4.492, 8.696, 10.629], [5.069, 5.144, 11.497], [10.377, 5.816, 9.892], [10.448, 8.305, 8.775], [4.661, 1.022, 9.444], [8.104, 4.742, 10.493], [1.365, 6.654, 7.422], [8.922, 6.267, 7.853], [8.418, 7.524, 10.325], [2.344, 7.607, 9.658], [2.509, 8.99, 5.8], [6.702, 5.054, 17.762], [2.26, 10.498, 5.275], [3.428, 1.161, 10.513], [4.19, 7.248, 8.07], [8.236, 1.189, 8.977], [9.948, 6.637, 5.507], [6.011, 10.142, 7.441], [7.526, 5.428, 5.813], [3.962, 7.522, 9.683], [5.747, 3.474, 6.214], [5.762, 1.047, 10.684], [4.978, 2.168, 6.754], [9.7, 6.084, 12.351], [10.098, 3.682, 11.669], [4.911, 2.234, 8.397], [9.001, 5.64, 6.361], [4.587, 10.24, 12.664], [5.216, 6.1, 6.175], [1.629, 1.094, 7.698], [0.584, 2.412, 11.611], [0.963, 3.523, 7.862], [5.244, 8.839, 12.084], [9.5, 7.032, 9.189], [4.51, 1.069, 11.776], [3.245, 3.381, 13.04], [8.167, 8.204, 11.843], [4.58, 6.212, 10.376], [5.004, 7.788, 13.246], [1.921, 2.704, 12.431], [6.573, 4.87, 8.267], [2.074, 9.091, 7.352], [10.289, 1.166, 12.262], [3.641, 4.658, 12.126], [0.775, 10.201, 10.286], [4.463, 2.299, 12.808], [10.011, 10.426, 11.134], [6.244, 4.941, 6.66], [4.938, 7.596, 6.702], [1.471, 7.997, 8.348], [6.199, 8.6, 6.974], [1.042, 6.544, 5.823], [1.518, 5.007, 5.54], [0.704, 3.779, 6.259], [9.851, 9.1, 19.443], [1.385, 4.693, 16.926], [6.346, 6.654, 21.808], [9.846, 4.131, 21.618], [2.844, 3.37, 16.487], [8.095, 5.538, 22.1], [8.091, 9.418, 23.554], [8.117, 10.516, 19.973], [6.345, 4.129, 21.616], [8.137, 8.036, 19.55], [2.845, 6.653, 21.81], [8.084, 5.375, 19.939], [4.595, 5.539, 22.1], [1.094, 0.291, 22.086], [8.098, 6.979, 23.62], [1.082, 7.99, 19.66], [9.844, 1.41, 21.8], [5.856, 2.511, 18.534], [7.918, 7.521, 13.323], [6.356, 7.701, 17.913], [4.594, 8.02, 19.559], [4.592, 9.418, 23.558], [4.595, 6.978, 23.623], [10.339, 2.53, 18.515], [6.342, 9.382, 21.605], [4.593, 4.165, 23.569], [9.845, 6.656, 21.798], [4.593, 1.723, 23.615], [9.845, 9.384, 21.603], [6.346, 8.128, 23.191], [0.98, 6.378, 18.172], [9.929, 7.652, 17.827], [2.845, 9.379, 21.604], [4.71, 6.456, 17.925], [6.395, 4.14, 19.588], [1.099, 10.569, 19.888], [2.828, 10.166, 17.803], [1.094, 5.539, 22.099], [9.845, 8.126, 23.185], [1.096, 4.165, 23.571], [1.094, 1.722, 23.617], [0.84, 5.297, 19.837], [2.845, 8.128, 23.191], [2.844, 1.405, 21.799], [9.533, 5.052, 17.779], [1.183, 1.05, 18.103], [9.845, 2.872, 23.198], [6.344, 2.871, 23.197], [8.105, 2.534, 16.672], [9.697, 4.077, 19.607], [8.093, 4.164, 23.573], [4.956, 6.812, 15.893], [2.843, 4.129, 21.615], [0.39, 7.454, 14.966], [9.749, 10.529, 17.89], [4.593, 0.289, 22.084], [1.09, 6.977, 23.62], [6.344, 1.406, 21.802], [8.069, 1.298, 18.385], [4.511, 1.034, 18.084], [8.094, 1.722, 23.619], [2.848, 8.953, 19.494], [6.437, 10.534, 17.939], [4.848, 5.36, 19.799], [7.963, 6.73, 15.793], [1.093, 9.417, 23.557], [8.096, 6.67, 17.87], [8.094, 0.292, 22.085], [1.042, 2.034, 16.223], [6.402, 4.48, 14.873], [6.359, 9.093, 19.453], [2.844, 2.871, 23.194], [2.518, 4.657, 9.53], [4.3, 4.531, 17.126], [9.507, 6.393, 14.363], [4.561, 10.566, 19.895], [2.798, 7.196, 17.907], [8.078, 2.789, 19.712], [7.563, 2.829, 12.87], [10.085, 3.518, 16.432], [2.931, 8.465, 15.021], [9.397, 9.238, 12.096], [3.033, 3.74, 14.552], [6.156, 5.528, 12.552], [9.711, 4.389, 14.783], [2.833, 2.236, 18.277], [6.787, 9.042, 11.659], [9.706, 9.976, 14.922], [6.086, 3.499, 16.466], [6.225, 6.508, 14.441]]}, "run_times": ["melt and quench of 2 cells with the learned potential PET-MAD, 64 runs (162 atoms): 2,123 to 4,220 s each on 4 vCPUs (AMD EPYC, Intel Xeon).", "r²SCAN relaxation, 127 runs (162 atoms): 100 to 1,238 s each on 16 vCPUs (AMD EPYC, Intel Xeon).", "HSE06 single point, 4 runs (162 atoms): 411 to 592 s each on 16 vCPUs (AMD EPYC)."]}